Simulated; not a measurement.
{"conductor": "TaN (rock salt)", "space_group": "Fm-3m (225)", "shape": "a free-standing (111) film with both faces ending in Ta", "atoms_in_the_bare_cut's_repeat": "Ta3N2", "nominal_thickness_nm_at_r²SCAN's_lattice": 0.64, "series": ["The (111) films of TaN (rock salt) with both faces ending in Ta", "Conductors' bare films of about 0.7 nm in thickness"], "about": "The ballistic conductance counts the channels that are open along the current, with the atoms at rest. It's the most that this perfect periodic structure could pass, with ideal contacts, and isn't a resistivity: a real line conducts far less once it's longer than a mean free path, and roughness can scatter its surface's states most.", "method": "Plane-wave PAW DFT in VASP, in r²SCAN, PBEsol, RPBE and PBEsol+SOC, at 450 eV, with the datasets N and Ta_pv, about 15 Å of vacuum and no dipole correction. The structure is r²SCAN's, and in PBEsol and RPBE it's scaled evenly to that method's own bulk volume, without being relaxed again. PBEsol+SOC adds spin–orbit coupling to PBEsol's converged potential, without further self-consistency. The self-consistent run, which gives the work function, has a Gaussian smearing of 0.06 eV, and k-points that span 60 Å or more. In its fixed potential we took the bands and their slopes at 847 k-points in r²SCAN, on a mesh that is 4 times as fine near the Fermi level. Our own script then continued each level linearly across its cell of that mesh, found the chemical potential at 300 K, and averaged the number of open channels over the electrons' energies. The bulk's values are calculated likewise, along the same direction. The nominal thickness is that of a layer that holds the conductor's atoms at the bulk's mean volume for an atom. The excess energy is at 0 K, over as much of the bulk crystal as its atoms make, with the rest as Ta metal. That is a lower bound, as the conductor may form a richer compound before it can stand beside that element. 1 fΩ m² is 10⁻¹⁵ Ω m², and one quantum is 77.5 µS.", "structure_found_by": "It's a flat cut through the crystal. It keeps r²SCAN's bulk lattice along its plane, in the shortest repeat. PBEsol relaxed all its atoms, both as cut and from a shaken start with no symmetry. The shaken one ended no lower, to within 4 meV, so r²SCAN then relaxed the other. Longer repeats and other packings weren't searched, so it needn't be the lowest form, and a real film might reconstruct or break up. r²SCAN's relaxation has 0.1 eV of smearing, and k-points that span 40 Å or more. With those it also tried a start with parallel moments and one with mixed signs. No moment of 0.1 μB stayed that lowers the cell by 3 meV, so the final runs start with no spin.", "tests": "Our sums gave free electrons' exact conductance within 1% in one, two and three dimensions, but they can miscount at a node or a small gap, usually upwards, unless the mesh there is very fine. Several metals' bulk conductances are within about 1% of those that a second code, our DFT code, gave by another method, and CoSi's and CuAl2's within 3%. A finer mesh moved most tested bulks' by at most about 1%. In seven films, of Cu, Ru, Mo, NiAl, MoP, CoSi and NbAs, a cutoff of 600 eV, 5 Å more vacuum, denser k-points or a finer mesh for the bands moved r²SCAN's conductance by at most 1.1%, its excess energy by 0.4% and its work function by 0.03 eV (0.7%). ", "lab_check": "The conductance hasn't been checked against measurements. The work functions missed our check, on 24 clean faces of ten elements, in films of 1.5 nm or more, against Derry, Kern and Worth's recommended values (as arXiv:1902.07811 quotes them). On average r²SCAN's were 0.28 eV (5.9%) off, PBEsol's 0.20 eV (4.2%) and RPBE's 0.41 eV (8.7%), mostly too low, where our mark was 5%. Their changes between faces were 38 to 43% off, against a mark of 35%, though about 89% had the right sign.", "results": {"r²SCAN": {"ballistic_conductance_along": {"[10-1]": {"in_quanta_of_2e2_over_h_per_nm_of_width": 5.92, "per_area_of_the_cross_section_per_fOhm_m2": 0.722, "the_bulk's_per_fOhm_m2": 1.65, "over_the_bulk's": 0.438, "quanta_with_the_chemical_potential_shifted_by_eV": {"-0.2": 4.88, "-0.1": 5.2, "+0.1": 7.25, "+0.2": 7.69}, "conductivity_over_the_bulk's_if_all_states_had_one_lifetime": 0.198}, "[1-21]": {"in_quanta_of_2e2_over_h_per_nm_of_width": 5.75, "per_area_of_the_cross_section_per_fOhm_m2": 0.701, "the_bulk's_per_fOhm_m2": 1.65, "over_the_bulk's": 0.424, "quanta_with_the_chemical_potential_shifted_by_eV": {"-0.2": 4.88, "-0.1": 5.07, "+0.1": 7.07, "+0.2": 7.55}, "conductivity_over_the_bulk's_if_all_states_had_one_lifetime": 0.198}}, "density_of_states_at_the_chemical_potential_per_eV_and_atom_of_the_conductor": 0.383, "the_bulk's_density_of_states": 0.388, "work_function_eV": 4.92, "excess_energy_eV_per_atom": 0.51, "excess_energy_per_nominal_surface_J_m2": 2.43}, "PBEsol": {"lengths_scaled_by": 0.9947, "ballistic_conductance_along": {"[10-1]": {"in_quanta_of_2e2_over_h_per_nm_of_width": 6.25, "per_area_of_the_cross_section_per_fOhm_m2": 0.766, "the_bulk's_per_fOhm_m2": 1.67, "over_the_bulk's": 0.46, "quanta_with_the_chemical_potential_shifted_by_eV": {"-0.2": 5.2, "-0.1": 4.88, "+0.1": 7.38, "+0.2": 7.83}, "conductivity_over_the_bulk's_if_all_states_had_one_lifetime": 0.203}, "[1-21]": {"in_quanta_of_2e2_over_h_per_nm_of_width": 6.07, "per_area_of_the_cross_section_per_fOhm_m2": 0.745, "the_bulk's_per_fOhm_m2": 1.68, "over_the_bulk's": 0.444, "quanta_with_the_chemical_potential_shifted_by_eV": {"-0.2": 5.17, "-0.1": 4.82, "+0.1": 7.16, "+0.2": 7.64}, "conductivity_over_the_bulk's_if_all_states_had_one_lifetime": 0.203}}, "density_of_states_at_the_chemical_potential_per_eV_and_atom_of_the_conductor": 0.42, "the_bulk's_density_of_states": 0.391, "work_function_eV": 4.95, "excess_energy_eV_per_atom": 0.539, "excess_energy_per_nominal_surface_J_m2": 2.6}, "RPBE": {"lengths_scaled_by": 1.0086, "ballistic_conductance_along": {"[10-1]": {"in_quanta_of_2e2_over_h_per_nm_of_width": 6.05, "per_area_of_the_cross_section_per_fOhm_m2": 0.732, "the_bulk's_per_fOhm_m2": 1.62, "over_the_bulk's": 0.453, "quanta_with_the_chemical_potential_shifted_by_eV": {"-0.2": 4.54, "-0.1": 4.97, "+0.1": 7.34, "+0.2": 7.82}, "conductivity_over_the_bulk's_if_all_states_had_one_lifetime": 0.202}, "[1-21]": {"in_quanta_of_2e2_over_h_per_nm_of_width": 5.89, "per_area_of_the_cross_section_per_fOhm_m2": 0.712, "the_bulk's_per_fOhm_m2": 1.62, "over_the_bulk's": 0.438, "quanta_with_the_chemical_potential_shifted_by_eV": {"-0.2": 4.51, "-0.1": 4.87, "+0.1": 7.15, "+0.2": 7.67}, "conductivity_over_the_bulk's_if_all_states_had_one_lifetime": 0.202}}, "density_of_states_at_the_chemical_potential_per_eV_and_atom_of_the_conductor": 0.434, "the_bulk's_density_of_states": 0.413, "work_function_eV": 4.72, "excess_energy_eV_per_atom": 0.464, "excess_energy_per_nominal_surface_J_m2": 2.18}, "PBEsol+SOC": {"lengths_scaled_by": 0.9947, "ballistic_conductance_along": {"[10-1]": {"in_quanta_of_2e2_over_h_per_nm_of_width": 5.69, "per_area_of_the_cross_section_per_fOhm_m2": 0.699, "the_bulk's_per_fOhm_m2": 1.58, "over_the_bulk's": 0.443, "quanta_with_the_chemical_potential_shifted_by_eV": {"-0.2": 4.75, "-0.1": 4.36, "+0.1": 6.58, "+0.2": 7.41}, "conductivity_over_the_bulk's_if_all_states_had_one_lifetime": 0.188}, "[1-21]": {"in_quanta_of_2e2_over_h_per_nm_of_width": 5.49, "per_area_of_the_cross_section_per_fOhm_m2": 0.674, "the_bulk's_per_fOhm_m2": 1.59, "over_the_bulk's": 0.425, "quanta_with_the_chemical_potential_shifted_by_eV": {"-0.2": 4.74, "-0.1": 4.29, "+0.1": 6.38, "+0.2": 7.22}, "conductivity_over_the_bulk's_if_all_states_had_one_lifetime": 0.188}}, "density_of_states_at_the_chemical_potential_per_eV_and_atom_of_the_conductor": 0.429, "the_bulk's_density_of_states": 0.39}}, "agreement_on_the_conductance_per_area": {"[10-1]": {"range_across_methods_as_percent_of_their_mean": 9, "it_is": "below the bulk's in every method"}, "[1-21]": {"range_across_methods_as_percent_of_their_mean": 10, "it_is": "below the bulk's in every method"}}, "inside_the_film": {"about": "In r²SCAN. The shares of the conductance along [10-1] weigh each state by its projections on the atoms' spheres, which favour d orbitals.", "layers": 5, "spacings_of_the_top_layers_in_the_bulk_and_here_A": [[1.27, 1.237], [1.27, 1.254], [1.27, 1.254]], "percent_of_the_conductance_by_layer_from_the_top": [["Ta", 26.7], ["N", 7.6], ["Ta", 31.3], ["N", 7.6], ["Ta", 26.7]]}, "structure_in_r²SCAN": {"repeat_A": [[3.111, 0.0, 0.0], [1.5555, 2.6942, 0.0]], "currents'_directions": {"[10-1]": [1.0, 0.0, 0.0], "[1-21]": [0.0, -1.0, 0.0]}, "atoms_A": [["Ta", 3.111, 1.796, 7.559], ["N", 0.0, 0.0, 8.796], ["Ta", 1.556, 0.898, 10.05], ["N", 3.111, 1.796, 11.304], ["Ta", 0.0, 0.0, 12.541]]}, "run_times": ["r²SCAN relaxation of a bulk crystal, in VASP, 4 runs (1 to 2 atoms): 11 to 34 s each on 16 vCPUs (AMD EPYC, Intel Xeon).", "r²SCAN bands of a bulk crystal, in VASP (2 atoms): 285 s on 16 vCPUs (Intel Xeon).", "PBEsol relaxation of a bulk crystal, in VASP, 4 runs (1 to 2 atoms): 5 to 42 s each on 16 vCPUs (AMD EPYC, Intel Xeon).", "PBEsol bands of a bulk crystal, in VASP (2 atoms): 101 s on 16 vCPUs (Intel Xeon).", "RPBE relaxation of a bulk crystal, in VASP, 4 runs (1 to 2 atoms): 8 to 23 s each on 16 vCPUs (AMD EPYC).", "RPBE bands of a bulk crystal, in VASP (2 atoms): 81 s on 16 vCPUs (AMD EPYC).", "PBEsol bands with spin–orbit coupling of a bulk crystal, in VASP (2 atoms): 402 s on 16 vCPUs (Intel Xeon).", "PBEsol relaxation of a film, in VASP, 2 runs (5 atoms): 54 to 144 s each on 16 vCPUs (AMD EPYC).", "r²SCAN relaxation of a film, in VASP (5 atoms): 117 s on 16 vCPUs (AMD EPYC).", "r²SCAN single point of a film, in VASP, 2 runs (5 atoms): 128 to 158 s each on 16 vCPUs (AMD EPYC, Intel Xeon).", "r²SCAN bands of a film, in VASP (5 atoms): 1,104 s on 16 vCPUs (Intel Xeon).", "r²SCAN single point of a bulk crystal, in VASP, 2 runs (1 to 2 atoms): 65 to 90 s each on 16 vCPUs (Intel Xeon).", "PBEsol bands of a film, in VASP (5 atoms): 590 s on 16 vCPUs (AMD EPYC).", "PBEsol single point of a bulk crystal, in VASP, 2 runs (1 to 2 atoms): 13 to 24 s each on 16 vCPUs (AMD EPYC).", "RPBE bands of a film, in VASP (5 atoms): 772 s on 16 vCPUs (AMD EPYC).", "RPBE single point of a bulk crystal, in VASP, 2 runs (1 to 2 atoms): 8 to 29 s each on 16 vCPUs (AMD EPYC).", "PBEsol bands with spin–orbit coupling of a film, in VASP (5 atoms): 1,468 s on 16 vCPUs (AMD EPYC)."]}